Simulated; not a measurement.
{"formula": "Na2GeIr2S6", "space_group": "C2/m", "property": "effective masses", "method": {"name": "r²SCAN without spin–orbit coupling or phonons, as the bare bands' conductivity masses, averaged over each edge's carriers at 300 K", "program": "The DFT code and BoltzTraP2 26.3.1", "known_error": "We have no test on the edges of a gap that may lie between d levels, whose masses depend strongly on the functional."}, "notes": ["A carrier's mass is the harmonic mean over directions.", "The distance to the next band is the least at one k-point, among the states within 0.1 eV of the edge.", "Spin–orbit coupling on its heavy atoms can change the masses markedly.", "Coordinates of k are in the reciprocal axes of the conventional cell.", "The remaining notes are on the crystal's structure and ground state.", "The gap in r²SCAN is typically 20 to 30% too narrow, by our tests."], "values": {"electron_mass_mₑ": 1.7, "electron_masses_by_direction_mₑ": {"at 6° from the normal to the bc plane": 1.3, "along b": 1.4, "at 6° from c": 3.3}, "electron_density_of_states_mass_mₑ": 2.6, "effective_density_of_conduction_states_at_300_K_per_cm3": 1.1e+20, "conduction_bottom_at": "near k = (0.61, 0, −0.6)", "distance_to_the_next_conduction_band_eV": 0.46, "hole_mass_mₑ": 2.5, "hole_masses_by_direction_mₑ": {"along b": 2.0, "at 13° from a": 2.3, "at 13° from the normal to the ab plane": 3.8}, "hole_density_of_states_mass_mₑ": 4.6, "effective_density_of_valence_states_at_300_K_per_cm3": 2.5e+20, "valence_top_at": "near k = (0.56, 0, −0.64)", "distance_to_the_next_valence_band_eV": 0.0}, "structure": {"cell": {"a": 6.151, "b": 10.737, "c": 6.833, "beta": 107.48}, "sites": [["Na", "4g", 0, 0.1651, 0], ["Ge", "2c", 0, 0, 0.5], ["Ir", "4h", 0, 0.3328, 0.5], ["S", "4i", 0.2766, 0, 0.3109], ["S", "8j", 0.2337, 0.1717, 0.6903]], "relaxed_in": "r²SCAN", "starting_structure": "a calculated one from the Alexandria database"}, "ground_state": {"method": "r²SCAN", "program": "dft", "energy_above_hull_meV_per_atom": 0, "magnetic_order": "none"}, "run_times": {"this_property": ["r²SCAN single point with band energies, 3 runs (11 atoms, 45 k-points): from 8 s (bands at 2 k-points) to 11 s (bands at 77 k-points) on 4 vCPUs (Intel Xeon), summing to 28 s.", "r²SCAN single point with band energies, 4 runs (11 atoms, 45 k-points): from 10 s (bands at 264 k-points) to 18 s (bands at 320 k-points) on 16 vCPUs (Intel Xeon), summing to 56 s.", "BoltzTraP2, band interpolation and Boltzmann transport (11 atoms, 7 bands, 573 irreducible k-points): 57 s on 4 vCPUs (AMD EPYC).", "Together these used 21 vCPU-minutes."]}}